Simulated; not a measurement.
{"formula": "Ba2FeN2", "space_group": "C2/m", "property": "band gap", "method": {"name": "HSE06, without phonons or spin–orbit coupling", "program": "dft", "known_error": "In our tests on 44 magnetic insulators of 3d metals, HSE06 missed the measured gap, mostly an edge of absorption, by 0.7 eV on average, and was usually too wide."}, "notes": ["HSE06 can open a false gap in a magnetic chalcogenide, pnictide or intermetallic compound of V, Cr, Fe, Co or Ni that is really a metal, or make a real gap far too wide: in one of our tests three times the measured one.", "Coordinates of k are in the reciprocal axes of the conventional cell.", "The remaining notes are on the crystal's structure and ground state.", "r²SCAN can choose the wrong magnetic order, or give one to a crystal that really has none.", "r²SCAN puts the magnetic metals Cr, Fe and Co too low in energy beside many of their compounds, so this crystal's energy above the hull may be too high."], "caution": "The crystal's structure or ground state is in some doubt; see the notes after the results.", "values": {"band_gap_eV": 0.89, "gap_type": "indirect", "valence_top_at": "zone-boundary point k = (1, 0, −0.5)", "conduction_bottom_at": "zone-boundary point k = (0, 0, 0.5)", "least_direct_gap_eV": 1.16, "least_direct_gap_at": "zone-boundary point k = (0, 0, 0.5)"}, "structure": {"cell": {"a": 11.953, "b": 5.692, "c": 7.747, "beta": 126.61}, "sites": [["Ba", "4i", 0.0596, 0, 0.2939], ["Ba", "4i", 0.3147, 0, 0.9107], ["Fe", "4i", 0.3755, 0, 0.3698], ["N", "4i", 0.1929, 0, 0.1187], ["N", "4i", 0.4824, 0, 0.6699]], "relaxed_in": "r²SCAN", "starting_structure": "a calculated one from the Alexandria database"}, "ground_state": {"method": "r²SCAN", "program": "dft", "energy_above_hull_meV_per_atom": 43, "band_gap_eV": 0.19, "magnetic_order": "antiferromagnetic"}, "notes_on_the_results": {"notes": ["The remaining notes are on the crystal's structure and ground state.", "Calculated moments can open a gap as narrow as this crystal's in one that is really a metal, as r²SCAN's do in TaSe₂, though a real gap may also be wider."]}, "run_times": {"this_property": ["HSE06 single point with band energies, 2 runs (10 atoms, 36 k-points, bands at 5 k-points, spin-polarised): 39 to 41 s each on 16 vCPUs (AMD EPYC).", "PBEsol+U single point, 2 runs (10 atoms, 16 k-points, spin-polarised): 9 s each on 4 vCPUs (AMD EPYC).", "PBEsol+U search for the lowest filling of the orbitals (10 atoms, 16 k-points, spin-polarised, light settings): 7 s on 4 vCPUs (AMD EPYC).", "Together these used 23 vCPU-minutes."]}}